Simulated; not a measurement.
{"formula": "C4H12GaNO", "space_group": "P2_1/c", "property": "relaxed structure and formation energy", "method": {"name": "r²SCAN+rVV10", "program": "dft", "known_error": "On molecular and organic crystals with hydrogen in our tests, none with a Hubbard U, it put 14 formation energies 0.1 eV per atom below their measured enthalpies, and made volumes 5% too small, on average. Its competing phases and elements may have used any of our builds. Put on one zero, their energies agreed within 0.13 meV per atom in nine of ten, but about one magnetic run in fifty ended in another state."}, "notes": ["The hull is built from a list of measured and predicted phases of these elements, in the same method. Most of those were relaxed by a learned potential and then loosely by DFT, which in a few left the potential's cell as it was.", "The formation energy leaves out zero-point energy, which matters with so much hydrogen.", "The cohesive energy is relative to free atoms, and not to free molecules.", "An organic compound can lie far above the hull and still keep, since its bonds change only over high barriers.", "The groups are judged by their atoms' distances, and leave out bonds to metals.", "A label such as H1 counts that element's sites, in the structure's order.", "The formation energy is relative to N₂ molecules, H₂ molecules, α-Ga, graphite and O₂ molecules.", "Our list of phases has no other structure of this formula, so none was compared.", "In a crystal of molecules, the gap in r²SCAN+rVV10 was typically 35 to 45% narrower than by G₀W₀ in our tests."], "values": {"formation_energy_eV_per_atom": -0.208, "energy_above_hull_meV_per_atom": 226, "cohesive_energy_eV_per_atom": 3.87, "band_gap_eV": 4.85, "gap_is_direct": false, "least_direct_gap_eV": 4.89, "density_g_per_cm3": 1.63, "volume_Å3_per_atom": 8.59, "magnetic_order": "none", "covalent_groups_of_non_metals_per_formula_unit": {"C2H6NO": 1, "CH3": 2}, "dimensions_of_bonding": 0, "is_polar": false, "nearest_neighbours_Å": {"H–C": 1.09, "N–O": 1.43, "Ga–O": 1.9}, "neighbours": {"N": "1 O at 1.43 Å, 2 C at 1.47 Å and 1 Ga at 2.07 Å", "H1, H2, H3, H4, H5, H6, H7, H8, H9, H10, H11 and H12": "1 C at 1.09 Å", "Ga": "1 O at 1.90 Å, 2 C at 1.97 Å and 1 N at 2.07 Å [GaOC₂N tetrahedron, angles 97 to 123°]", "C1 and C2": "3 H at 1.09 Å and 1 N at 1.47 Å", "C3 and C4": "3 H at 1.09 Å and 1 Ga at 1.97 Å", "O": "1 N at 1.43 Å and 1 Ga at 1.90 Å (N–O–Ga 124°)"}, "shortest_distances_of_other_pairs_Å": {"Ga–Ga": 3.68}, "lowest_mixture_of_other_formulas": [{"formula": "CH4", "space_group": "I-43m", "share_of_atoms": 0.658, "formation_energy_eV_per_atom": -0.258, "structure_is_from": "the Materials Project"}, {"formula": "NH3", "space_group": "P2_13", "share_of_atoms": 0.14, "formation_energy_eV_per_atom": -0.365, "structure_is_from": "the Materials Project"}, {"formula": "Ga2O3", "space_group": "C2/m", "share_of_atoms": 0.088, "formation_energy_eV_per_atom": -2.147, "structure_is_from": "the Materials Project"}, {"formula": "C", "share_of_atoms": 0.079}, {"formula": "GaN", "space_group": "P6_3mc", "share_of_atoms": 0.035, "formation_energy_eV_per_atom": -0.713, "structure_is_from": "the Materials Project"}], "energy_above_that_mixture_meV_per_atom": 226}, "measured": ["Measured at 153 K: a = 7.068 Å, b = 8.593 Å, c = 11.696 Å and β = 101.52° (Mitzel et al., Dalton Transactions, 2004; COD 7013678). The relaxed volume is 6.2% smaller. In the measured cell, the relaxed fractional coordinates put every atom but H within 0.13 Å of its measured place, and every H within 0.34 Å. A measured place of H is often rough, above all where it was found with X-rays, which hardly see H and put it too near the atom that it is bonded to.", "Measured: volume 9.16 Å³/atom (153 K, diffraction)."], "structure": {"cell": {"a": 6.869, "b": 8.519, "c": 11.316, "beta": 99.59}, "sites": [["N", "4e", 0.0656, 0.1118, 0.382], ["H", "4e", 0.0096, 0.7446, 0.276], ["H", "4e", 0.0529, 0.5393, 0.2907], ["H", "4e", 0.1238, 0.5869, 0.5065], ["H", "4e", 0.1935, 0.1108, 0.2256], ["H", "4e", 0.1688, 0.1581, 0.9122], ["H", "4e", 0.2147, 0.2168, 0.539], ["H", "4e", 0.3473, 0.5965, 0.6098], ["H", "4e", 0.3045, 0.0996, 0.7172], ["H", "4e", 0.3571, 0.1962, 0.4213], ["H", "4e", 0.3439, 0.6441, 0.4574], ["H", "4e", 0.4373, 0.5741, 0.261], ["H", "4e", 0.509, 0.0467, 0.6491], ["Ga", "4e", 0.2082, 0.626, 0.065], ["C", "4e", 0.0487, 0.1284, 0.2516], ["C", "4e", 0.2116, 0.2237, 0.4427], ["C", "4e", 0.2608, 0.6528, 0.5316], ["C", "4e", 0.3814, 0.4991, 0.1842], ["O", "4e", 0.1325, 0.5453, 0.9079]], "relaxed_in": "r²SCAN+rVV10", "before_relaxation": {"source": "a measured one from the Crystallography Open Database", "space_group": "P2_1/c", "cell": {"a": 7.068, "b": 8.593, "c": 11.696, "beta": 101.52}, "sites": [["N", "4e", 0.0588, 0.1125, 0.3867], ["H", "4e", 0.009, 0.726, 0.2631], ["H", "4e", 0.044, 0.553, 0.2773], ["H", "4e", 0.139, 0.608, 0.498], ["H", "4e", 0.159, 0.117, 0.2405], ["H", "4e", 0.166, 0.173, 0.9177], ["H", "4e", 0.207, 0.22, 0.528], ["H", "4e", 0.306, 0.6061, 0.605], ["H", "4e", 0.313, 0.085, 0.7035], ["H", "4e", 0.326, 0.1989, 0.4302], ["H", "4e", 0.344, 0.6501, 0.484], ["H", "4e", 0.429, 0.5633, 0.246], ["H", "4e", 0.485, 0.036, 0.6477], ["Ga", "4e", 0.205, 0.6241, 0.064], ["C", "4e", 0.0395, 0.1284, 0.26], ["C", "4e", 0.2019, 0.2244, 0.4458], ["C", "4e", 0.255, 0.6564, 0.5338], ["C", "4e", 0.3808, 0.5005, 0.1805], ["O", "4e", 0.1277, 0.5433, 0.9119]]}}, "notes_on_the_results": {"notes": ["DFT reaches this structure both by itself and after a learned potential has taken the relaxation's first steps. No distortion of lower symmetry was looked for, except any that an order of spins or orbitals brings, so the crystal may be unstable against one.", "Its volume ends 6% smaller than in the measured structure from which it began. The calculation leaves out thermal and zero-point expansion.", "The strongest bonds, judged by their lengths, form separate Ga₂C₈O₂N₂H₂₄ groups, and the shortest contact between those is H–H at 2.23 Å. Between atoms other than H it is C–O at 3.43 Å.", "The relaxed crystal is itself among the listed phases, and the Materials Project or the COD lists a sample in its space group.", "No moments survive from a start with parallel spins.", "The band gap is indirect, from the zone-boundary point k = (0.5, 0, 0) to Γ. The least direct gap lies at Γ. Here k is in the reciprocal axes of the conventional cell."]}, "run_times": {"relaxation_and_ground_state": ["The learned potential PET-MAD, first guess at the structure, which DFT may not use (76 atoms): 46 s on 4 vCPUs (AMD EPYC).", "r²SCAN+rVV10 single point, 2 runs (76 atoms, 18 k-points, spin-polarised): 13 to 24 s each on 16 vCPUs.", "r²SCAN+rVV10 relaxation, 4 runs (76 atoms): from 15 s (72 k-points, 2 steps) to 44 s (12 k-points, 10 steps) on 16 vCPUs, summing to 1.7 min.", "r²SCAN+rVV10 single point with band energies, 2 runs (76 atoms, 16 k-points): 10 s (bands at 26 k-points) and 16 s (bands at 69 k-points) on 16 vCPUs (AMD EPYC).", "Together these used 47 vCPU-minutes."]}}